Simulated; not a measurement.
{"guest": "As", "face": "TiSi(210)", "about": "As in place of Si, from the face inwards. That bears on whether it gathers at the face of a growing film of TiSi, or is buried in it. The face was cut from the crystal with a = 6.52, b = 3.63, c = 4.99 Å, with Si and Ti outermost.", "method": "Plane-wave PAW DFT in VASP 6.6.1, with its usual datasets at 450 eV. rev-vdW-DF2 made the structures, from the proposals of the learned potential PET-MAD. RPBE, BEEF-vdW and r²SCAN+rVV10 are single points on those, with all lengths scaled to each one's own lattice. The face is an ideal one, in a small cell with no other defect, and energies are electronic unless they say otherwise. The slab is Ti40Si40, 10.6 Å thick with its lowest 24 atoms held, in a cell of 0.97 nm² by 24 Å. Its k-mesh is 2×2 shifted for structures and 3×4 shifted for energies, which are extrapolated from a Gaussian smearing of 0.2 eV, and have a dipole correction. The slab's runs have no spin, and each state was tested for a magnet from one start in rev-vdW-DF2. Against rev-vdW-DF2's, lengths are +1.0% in RPBE, +0.1% in BEEF-vdW, -0.2% in r²SCAN+rVV10. The guest is counted from AsH3 less 3/2 H2, in the gas, and the atom that it replaces from solid Si, which needn't be in equilibrium with this compound.", "search": "One Si atom was replaced in each of 4 of its planes. At each site, PET-MAD relaxed 32 starts up to 1.5 Å off the site, and DFT the lowest one or two that stayed within 2.4 Å of it and left the other atoms on theirs. Any structure in which whole planes of the film had slid was set aside, even if lower, since these values are for the unfaulted film. The guest may be lower between the atoms, on top of the face, or where a neighbour has filled the site, none of which is sought here, and nor is any barrier.", "known_errors": ["Our check against measurements, mostly quoted ones, had only lone atoms in pure metals, with no halogen and only two on a lattice site. It added the interstitials' zero-point energies. For the deepest H's energy against the enthalpy of solution in the bulk, in 14 cases (H), rev-vdW-DF2 was off by a mean 0.11 eV (24% of their mean size), and by 21% in the changes between them, which met our mark. The first figure is 42% in RPBE, 52% in BEEF-vdW and 23% in r²SCAN+rVV10. For the face's state against the deepest, beside the enthalpy of segregation, in 15 cases (C, S, Si and H), rev-vdW-DF2 was off by a mean 0.29 eV (23% of their mean size), and by 56% in the changes between them, which missed our mark. The first figure is 25% in RPBE, 25% in BEEF-vdW and 30% in r²SCAN+rVV10. Those on a lattice site were off by 0.70 eV (50%) and 0.75 eV (79%), against measurements that we had marked beforehand as weak.", "In random samples, the differences between a case's states and tops moved by a mean 0.01 eV (1% of their mean size) and at most 0.10 eV, in 174 cases, with two more k-points each way in rev-vdW-DF2. Lone atoms' formation energies then moved by a mean 0.01 eV (1% of their mean size) and at most 0.14 eV, in 171 cases. The Bader charges' grid wasn't tested.", "Our DFT code, a second code with its own datasets, differed on the energies between states and tops by a mean 0.02 eV (1% of their mean size) and at most 0.14 eV, in 122 cases, and in r²SCAN+rVV10 by a mean 0.02 eV (1% of their mean size) and at most 0.15 eV, in 122 cases. It didn't repeat the formation energies.", "On lattice sites, a larger slab moved those differences in rev-vdW-DF2 by a mean 0.11 eV (13% of their mean size) and at most 0.53 eV, in 18 cases, and the formation energies by a mean 0.09 eV (5% of their mean size) and at most 0.59 eV, in 20 cases.", "Between the atoms, a larger slab moved those differences in rev-vdW-DF2 by a mean 0.08 eV (4% of their mean size) and at most 0.37 eV, in 9 cases, and the formation energies by a mean 0.05 eV (4% of their mean size) and at most 0.20 eV, in 9 cases.", "With three times the starts, on the same potential, 1 of 119 states and 1 of 15 tops were new or over 0.05 eV lower."], "sites": [{"site_under_the_outermost_atoms_Å": 0.0, "the_guest_lies": "in the site", "formation_energy_eV": {"rev-vdW-DF2": -1.81, "RPBE": -1.31, "BEEF-vdW": -1.66, "r²SCAN+rVV10": -1.76, "range": "0.50 eV, 31% of their mean size", "signs": "agree"}, "energy_over_that_at_5.0_Å_eV": {"rev-vdW-DF2": -1.23, "RPBE": -1.31, "BEEF-vdW": -1.35, "r²SCAN+rVV10": -1.33, "range": "0.12 eV, 9% of their mean size", "signs": "agree"}, "in_rev-vdW-DF2": {"move_off_the_site_Å": 0.1, "height_over_the_clean_face's_outermost_atoms_Å": 0.09, "nearest_neighbours_Å": {"Si": [2.5], "Ti": [2.56, 2.61, 2.67, 2.74, 2.85]}, "bader_charge_e": -1.21, "largest_move_of_a_film_atom_Å": 0.06, "it_and_its_neighbours_Å": "As 0.00 0.00 0.09; Si 0.94 2.17 -0.71; Ti -2.31 -0.98 -0.43; Ti 0.62 -2.36 -0.85; Ti 2.62 0.12 -0.42; Ti 0.07 0.19 -2.65; Ti -1.65 2.12 -0.85"}}, {"site_under_the_outermost_atoms_Å": 0.7, "the_guest_lies": "in the site", "formation_energy_eV": {"rev-vdW-DF2": -1.15, "RPBE": -0.59, "BEEF-vdW": -0.93, "r²SCAN+rVV10": -1.01, "range": "0.56 eV, 61% of their mean size", "signs": "agree"}, "energy_over_that_at_5.0_Å_eV": {"rev-vdW-DF2": -0.57, "RPBE": -0.59, "BEEF-vdW": -0.62, "r²SCAN+rVV10": -0.58, "range": "0.05 eV, 8% of their mean size", "signs": "agree"}, "in_rev-vdW-DF2": {"move_off_the_site_Å": 0.18, "height_over_the_clean_face's_outermost_atoms_Å": -0.5, "nearest_neighbours_Å": {"Si": [2.48, 2.71], "Ti": [2.5, 2.58, 2.6, 2.65, 2.9]}, "bader_charge_e": -1.19, "largest_move_of_a_film_atom_Å": 0.1, "it_and_its_neighbours_Å": "As 0.00 0.00 -0.50; Si -2.36 0.52 0.03; Ti 1.62 -1.90 -0.42; Ti 2.24 1.23 -0.85; Ti -1.56 -2.06 -0.83; Ti -0.68 2.56 -0.45; Si 0.18 1.68 -2.62; Ti 0.83 -0.86 -3.13"}}, {"site_under_the_outermost_atoms_Å": 3.4, "the_guest_lies": "in the site", "formation_energy_eV": {"rev-vdW-DF2": -0.58, "RPBE": -0.01, "BEEF-vdW": -0.31, "r²SCAN+rVV10": -0.44, "range": "0.57 eV, 170% of their mean size", "signs": "too near zero to tell"}, "energy_over_that_at_5.0_Å_eV": {"rev-vdW-DF2": -0.01, "RPBE": 0.0, "BEEF-vdW": 0.0, "r²SCAN+rVV10": -0.01, "range": "0.01 eV, of values near zero", "signs": "too near zero to tell"}, "in_rev-vdW-DF2": {"move_off_the_site_Å": 0.07, "height_over_the_clean_face's_outermost_atoms_Å": -3.31, "nearest_neighbours_Å": {"Si": [2.5, 2.52], "Ti": [2.51, 2.54, 2.56, 2.56, 2.6, 2.77, 2.83]}, "bader_charge_e": -1.36, "largest_move_of_a_film_atom_Å": 0.08, "it_and_its_neighbours_Å": "As 0.00 0.00 -3.31; Si -0.94 -2.19 -2.55; Ti -0.06 -0.21 -0.81; Si 1.57 -0.99 -5.01; Ti -0.61 2.37 -2.65; Ti -0.17 1.08 -5.62; Ti 2.36 0.99 -3.15; Ti -2.59 -0.13 -3.14; Ti 1.67 -2.12 -2.68; Ti -0.79 -2.03 -5.12"}}, {"site_under_the_outermost_atoms_Å": 5.0, "the_guest_lies": "in the site", "formation_energy_eV": {"rev-vdW-DF2": -0.58, "RPBE": 0.0, "BEEF-vdW": -0.31, "r²SCAN+rVV10": -0.43, "range": "0.58 eV, 176% of their mean size", "signs": "too near zero to tell"}, "in_rev-vdW-DF2": {"move_off_the_site_Å": 0.06, "height_over_the_clean_face's_outermost_atoms_Å": -4.98, "nearest_neighbours_Å": {"Si": [2.51, 2.51], "Ti": [2.54, 2.57, 2.58, 2.58, 2.59, 2.76, 2.81]}, "bader_charge_e": -1.33, "largest_move_of_a_film_atom_Å": 0.09, "it_and_its_neighbours_Å": "As 0.00 0.00 -4.98; Si -0.13 -1.86 -3.30; Si 2.32 -0.57 -5.75; Ti -1.60 1.86 -5.63; Ti -2.21 -1.30 -5.14; Ti 0.20 -0.08 -7.55; Ti 1.61 2.01 -5.13; Ti -0.82 0.76 -2.64; Ti 0.71 -2.60 -5.61; Ti 2.07 -0.52 -3.15"}}], "run_times": ["rev-vdW-DF2 single points on a crystal at several volumes in VASP, 2 runs (2 to 8 atoms): 395 to 549 s each on 16 vCPUs (AMD EPYC, Intel Xeon).", "RPBE single points on a crystal at several volumes in VASP, 2 runs (2 to 8 atoms): 23 to 211 s each on 16 vCPUs (AMD EPYC, Intel Xeon).", "BEEF-vdW single points on a crystal at several volumes in VASP, 2 runs (2 to 8 atoms): 395 to 566 s each on 16 vCPUs (AMD EPYC, Intel Xeon).", "r²SCAN+rVV10 single points on a crystal at several volumes in VASP, 2 runs (2 to 8 atoms): 367 to 863 s each on 16 vCPUs (AMD EPYC).", "a search with the learned potential PET-MAD, 5 runs (80 atoms): 47 to 83 s each on 16 vCPUs (AMD EPYC).", "rev-vdW-DF2 relaxation of a slab in VASP, with the learned potential PET-MAD choosing the steps, 6 runs (80 atoms): 752 to 1,232 s each on 16 vCPUs (AMD EPYC, Intel Xeon).", "rev-vdW-DF2 single point on a slab in VASP, with Bader's charges by critic2, 5 runs (80 atoms): 1,196 to 4,116 s each on 16 vCPUs (AMD EPYC).", "RPBE, BEEF-vdW and r²SCAN+rVV10 single points on a slab in VASP, 5 runs (80 atoms): 4,378 to 9,559 s each on 16 vCPUs (AMD EPYC, Intel Xeon).", "rev-vdW-DF2 test for spin in VASP, 5 runs (80 atoms): 1,084 to 2,417 s each on 16 vCPUs (AMD EPYC, Intel Xeon).", "rev-vdW-DF2 relaxation of a molecule, and its single points in four functionals, in VASP, 2 runs (2 to 4 atoms): 132 to 254 s each on 16 vCPUs (AMD EPYC)."]}